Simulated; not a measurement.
{"material": "amorphous Ge₁₁Se₈₉", "family": "selector and phase-change alloys", "design": {"base": "Se", "second": "Ge", "second_percent": 11, "third": null, "third_percent": 0, "fourth": null, "fourth_percent": 0}, "nominal_atomic_percent": {"Ge": 11.0, "Se": 89.0}, "method": "One cell of this glass, which learned potentials quenched from the melt and DFT then relaxed. One cell's values scatter about the glass's. The melts were cooled under a load, which was chosen to bring six trial glasses near their measured densities. So fast a quench leaves more disorder than a real glass has, and the composition may really crystallise or unmix. VASP then calculated the cells in r²SCAN+rVV10 at one k-point, without spin. A cell counts as relaxed if no force is over 0.15 eV/Å. A learned potential proposes how the ions follow a strain or a field, and directions in which it slides are pinned. That can leave one cell's modulus a fifth too high. The moduli are Voigt's averages, an upper bound. Neighbours are counted within 0.4 Å of the sum of their covalent radii but not across four-membered rings, and their means are over the atoms. The mean bond length averages each kind of bond's median. The formation energy is from the elements' crystals and molecules, whose runs had their own cutoff and k-meshes, with no correction. The electrons' responses are plain r²SCAN's. The spectrum is of independent electrons on a finer mesh, with the empty bands raised by HSE06's shift. Tauc's line is fitted where α is 100,000 to 400,000 per cm. The index is at 1550 nm, from that spectrum alone. The index leaves out the defects' absorption, below the Tauc gap or under 0.25 eV in r²SCAN. A nearly gapless cell's index can be a fifth from the others'.", "check_against_measurements": {"summary": "Against measurements on chalcogenide films and glasses, this method's mean error, and its root-mean-square error in a change, were: density 3% low and 4% (32 cases, and 1 with no value); Young's modulus 14% low and 20% (32 cases); index 7% high and 11% (18 cases); dielectric constant κ 4% high and 24% (8 cases, and 2 with no value); Tauc gap 22% low and 29% (27 cases). Over amorphous materials of all sorts, they were 1% high and 2% for 50 bond lengths, and 1% high and 13% for 53 coordination numbers. Between like materials the Tauc gap did no better than predicting no change. There were too few cases to judge dielectric constant κ. No formation energy or thermal conductivity was compared.", "properties": {"density": {"bar": "met", "least_change_taken_as_resolved": "10%"}, "Young's modulus": {"bar": "missed, with an error in a change of 20%, against a bar of 13% and 44% for predicting no change", "least_change_taken_as_resolved": "22%"}, "refractive index": {"bar": "missed, with an error in a change of 11%, against a bar of 3.5% and 22% for predicting no change", "least_change_taken_as_resolved": "13%"}, "mean bond length": {"bar": "missed, with an error in a change of 2.7% among films, against a bar of 2% and 22% for predicting no change", "least_change_taken_as_resolved": "4%"}, "mean coordination number": {"bar": "missed, with an error in a change of 13% (15% among films), against a bar of 10% and 69% for predicting no change", "least_change_taken_as_resolved": "17%"}}, "failed": {"Tauc gap, between like materials": "an error in a change of 29%, against a bar of 9% and 24% for predicting no change"}}, "atoms_in_the_cell": {"Ge": 11, "Se": 89}, "density_g_per_cm3": 4.144, "youngs_modulus_gpa": 9.966, "mean_coordination": 2.22, "mean_bond_length_angstrom": 2.366, "formation_energy_ev_per_atom": -0.015, "static_dielectric_constant": 7.429, "refractive_index": 2.511, "tauc_gap_ev": 1.646, "bulk_modulus_gpa": 8.899, "shear_modulus_gpa": 3.794, "electronic_dielectric_constant": 6.213, "hse06_gap_between_levels_at_gamma_ev": 2.129, "failures": [], "structure_from_the_learned_potential": {"cubic_cell_side_angstrom": 14.614, "positions_angstrom": {"Ge": [[5.796, 14.074, 2.017], [13.515, 14.047, 2.419], [9.242, 0.641, 10.108], [6.247, 2.853, 1.337], [0.14, 0.966, 14.01], [0.503, 11.498, 10.624], [4.747, 5.847, 0.764], [1.794, 0.455, 10.897], [10.911, 6.754, 11.031], [7.177, 13.375, 8.197], [11.443, 10.632, 11.05]], "Se": [[7.07, 14.266, 0.003], [5.201, 11.789, 14.132], [10.025, 5.129, 0.763], [13.564, 1.913, 7.444], [6.518, 11.302, 7.247], [7.425, 8.743, 9.648], [1.551, 9.344, 4.18], [7.939, 8.957, 3.794], [14.539, 4.547, 14.389], [8.925, 6.873, 12.354], [2.977, 13.831, 6.07], [1.832, 5.561, 13.318], [8.861, 10.877, 4.873], [9.551, 7.308, 4.119], [14.372, 1.424, 11.723], [10.704, 14.404, 8.436], [7.168, 14.008, 3.953], [1.736, 11.655, 3.974], [12.382, 8.553, 11.705], [2.391, 3.747, 10.961], [11.612, 8.727, 8.024], [11.92, 11.044, 3.782], [7.933, 2.461, 9.356], [2.048, 10.621, 12.233], [6.336, 8.408, 13.504], [11.81, 4.368, 3.856], [1.015, 2.755, 0.739], [4.406, 6.232, 8.959], [1.835, 8.488, 9.0], [10.41, 3.305, 12.672], [1.113, 0.196, 2.97], [8.792, 12.49, 3.183], [0.756, 10.742, 14.215], [4.471, 4.738, 10.79], [10.546, 3.442, 6.901], [6.823, 4.465, 3.01], [3.915, 12.01, 4.848], [4.633, 10.719, 8.502], [11.699, 8.356, 1.646], [7.789, 13.377, 10.493], [6.802, 10.224, 0.26], [11.439, 3.511, 1.753], [4.687, 0.756, 6.334], [13.664, 11.641, 2.279], [13.08, 12.316, 11.494], [5.288, 3.938, 14.066], [3.095, 4.931, 2.243], [9.713, 11.458, 12.464], [4.127, 7.655, 13.947], [10.704, 1.086, 11.941], [5.364, 5.068, 7.117], [5.654, 10.039, 10.522], [12.848, 11.308, 5.86], [3.3, 0.248, 12.736], [2.627, 1.993, 9.34], [13.546, 6.775, 5.602], [0.336, 5.36, 6.91], [0.244, 10.156, 8.654], [5.415, 0.308, 8.52], [13.328, 13.717, 5.811], [0.533, 7.176, 12.231], [0.751, 2.215, 4.138], [8.357, 6.276, 5.92], [7.289, 6.65, 10.662], [9.836, 3.79, 9.116], [10.04, 9.951, 1.189], [13.718, 5.821, 3.51], [11.974, 14.586, 4.164], [12.693, 0.224, 0.316], [2.531, 8.703, 2.143], [4.344, 12.232, 1.694], [4.593, 1.465, 2.352], [3.63, 4.336, 5.785], [11.512, 6.734, 14.562], [1.569, 13.25, 9.44], [3.178, 6.131, 4.249], [9.011, 14.137, 6.826], [10.306, 6.918, 8.69], [0.623, 6.702, 9.915], [8.184, 1.6, 0.801], [8.647, 3.99, 5.666], [12.109, 4.787, 11.814], [1.055, 1.797, 6.455], [1.721, 13.817, 14.116], [10.621, 10.686, 8.811], [0.709, 8.654, 0.634], [6.807, 6.45, 1.77], [13.757, 4.093, 8.433], [11.004, 11.592, 14.416]]}}, "structure_relaxed_by_dft": {"cubic_cell_side_angstrom": 14.638, "positions_angstrom": {"Ge": [[6.013, 14.401, 1.693], [13.52, 13.987, 2.628], [9.055, 0.389, 10.109], [6.425, 3.114, 0.969], [0.011, 0.909, 14.204], [0.23, 11.385, 10.834], [4.949, 6.139, 0.474], [1.56, 0.381, 11.024], [10.796, 6.421, 10.992], [6.996, 13.106, 8.271], [11.372, 10.198, 11.248]], "Se": [[7.193, 14.515, 14.276], [5.306, 11.979, 14.015], [10.093, 4.847, 1.24], [13.178, 2.328, 7.198], [6.322, 11.047, 7.281], [7.457, 8.556, 9.882], [2.694, 9.777, 4.222], [7.653, 9.186, 3.869], [14.508, 4.55, 14.49], [8.873, 6.41, 12.422], [3.555, 0.49, 5.37], [1.894, 5.291, 13.405], [8.545, 11.117, 4.92], [9.444, 7.672, 4.096], [14.233, 1.434, 11.93], [10.463, 14.418, 8.291], [7.412, 14.393, 3.623], [2.087, 12.019, 4.369], [12.375, 8.094, 11.72], [2.172, 3.673, 10.66], [11.584, 8.462, 8.111], [11.877, 10.926, 3.791], [7.566, 2.153, 9.518], [1.837, 10.605, 12.418], [6.734, 8.687, 13.6], [12.103, 4.846, 4.271], [0.91, 2.738, 0.85], [4.325, 6.155, 8.765], [1.713, 8.56, 9.11], [10.335, 3.065, 12.581], [1.074, 0.284, 3.078], [8.933, 12.653, 3.183], [0.451, 10.522, 14.379], [4.295, 4.614, 10.546], [10.072, 3.247, 6.875], [6.737, 4.658, 2.766], [4.27, 13.062, 4.413], [4.578, 10.487, 8.743], [11.99, 8.022, 1.366], [7.849, 12.972, 10.484], [6.712, 10.423, 0.495], [11.638, 3.521, 2.436], [5.292, 1.157, 6.748], [13.851, 11.566, 2.725], [12.842, 11.989, 11.873], [5.505, 4.242, 13.749], [3.103, 5.545, 1.966], [9.505, 10.819, 12.602], [4.492, 7.908, 13.575], [10.606, 0.859, 11.891], [5.485, 5.036, 7.042], [5.749, 9.944, 10.731], [12.24, 11.416, 6.089], [3.121, 0.186, 12.819], [2.31, 1.768, 9.262], [14.35, 7.042, 5.637], [0.706, 5.382, 7.016], [14.566, 10.049, 8.872], [5.093, 14.501, 8.687], [13.323, 13.522, 5.947], [1.268, 7.318, 12.502], [0.546, 2.331, 4.095], [8.242, 6.399, 5.745], [7.19, 6.392, 10.761], [9.317, 3.643, 9.045], [10.125, 9.453, 1.3], [14.124, 5.986, 3.595], [12.044, 0.043, 4.362], [12.614, 0.093, 0.528], [3.244, 9.374, 1.973], [4.463, 12.634, 1.545], [4.81, 1.765, 2.054], [3.942, 4.362, 5.445], [11.435, 6.259, 14.558], [1.183, 13.165, 9.615], [3.613, 6.346, 4.09], [8.67, 14.064, 6.812], [10.095, 6.772, 8.703], [0.882, 6.683, 10.186], [8.356, 1.844, 0.387], [8.519, 4.13, 5.338], [12.028, 4.393, 11.453], [0.622, 1.69, 6.398], [1.533, 13.73, 14.156], [10.639, 10.425, 8.98], [1.244, 8.663, 0.907], [6.997, 6.662, 1.561], [13.701, 4.406, 8.308], [10.68, 11.258, 14.576]]}}, "run_times": ["melt and quench on a learned NEP in LAMMPS, and an anneal on PET-MAD-S 1.6, 6 runs (100 atoms): 1,148 to 1,485 s each on 4 vCPUs (AMD EPYC).", "r²SCAN+rVV10 relaxation in VASP, 6 runs (100 atoms): 592 to 1,341 s each on 16 vCPUs (AMD EPYC).", "r²SCAN response to a field in VASP, with no result, 2 runs: 82 to 373 s each on 16 vCPUs (AMD EPYC, Intel Xeon).", "r²SCAN+rVV10 elastic constants in VASP, 6 runs (100 atoms): 855 to 1,329 s each on 16 vCPUs (AMD EPYC, Intel Xeon).", "HSE06 levels in VASP, 4 runs (100 atoms): 203 to 1,436 s each on 16 vCPUs (AMD EPYC, Intel Xeon).", "r²SCAN optical spectrum in VASP, 4 runs (100 atoms): 618 to 1,556 s each on 16 vCPUs (AMD EPYC, Intel Xeon).", "r²SCAN response to a field in VASP, 2 runs (100 atoms): 1,464 to 2,123 s each on 16 vCPUs (AMD EPYC).", "r²SCAN+rVV10 force constants in VASP, 2 runs (100 atoms): 403 to 810 s each on 16 vCPUs (AMD EPYC)."]}